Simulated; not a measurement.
{"formula": "BaLu2O4", "space_group": "Cmcm", "property": "elastic stiffness", "method": {"name": "r²SCAN, from the stresses under strains of about 1% with the atoms relaxed, at 0 K", "program": "dft", "known_error": "In our tests of r²SCAN on semiconductors and insulators without moments, the bulk modulus was typically 6% from the measured one (167 crystals), and the shear modulus 4%, mostly too high (57)."}, "notes": ["The constants are the independent ones, in Voigt's notation, with x along a and y in the plane of a and b.", "The first three moduli are a polycrystal's, as Hill's means of Reuss's and Voigt's bounds, and they give the sound speeds and the Debye temperature. The hydrostatic bulk modulus is a single crystal's, in the limit of zero pressure. The minimum conductivity is Cahill's estimate of what vibrations alone would carry in the same solid fully disordered, at high temperature, and isn't the crystal's.", "An elastically stable crystal can still have unstable vibrations.", "The remaining notes are on the crystal's structure and ground state.", "The gap in r²SCAN is typically 20 to 30% too narrow, by our tests."], "caution": "The crystal's structure or ground state is in some doubt; see the notes after the results.", "structure": {"cell": {"a": 3.36, "b": 11.074, "c": 11.287}, "sites": [["Ba", "4c", 0, 0.1125, 0.25], ["Lu", "8f", 0, 0.3654, 0.0703], ["O", "4a", 0, 0, 0], ["O", "4c", 0, 0.4332, 0.25], ["O", "8f", 0, 0.2603, 0.601]], "relaxed_in": "r²SCAN", "starting_structure": "a calculated one from the Materials Project"}, "values": {"bulk_modulus_GPa": 133, "shear_modulus_GPa": 66.3, "young_modulus_GPa": 170, "poisson_ratio": 0.29, "elastically_stable": true, "elastic_constants_GPa": {"C11": 269, "C12": 67.4, "C13": 63.2, "C22": 212, "C23": 116, "C33": 221, "C44": 82.1, "C55": 48.6, "C66": 62.2}, "density_g_per_cm3": 8.72, "hydrostatic_bulk_modulus_GPa": 133, "bulk_modulus_bounds_GPa": [133, 133], "shear_modulus_bounds_GPa": [63.6, 68.9], "universal_anisotropy_index": 0.42, "bulk_over_shear_modulus": 2.0, "young_moduli_along_x_y_z_GPa": [243, 146, 155], "linear_compressibilities_along_x_y_z_per_TPa": [2.49, 2.58, 2.46], "longitudinal_sound_speed_km_per_s": 5.03, "transverse_sound_speed_km_per_s": 2.76, "mean_sound_speed_km_per_s": 3.07, "debye_temperature_K": 371, "minimum_lattice_thermal_conductivity_W_per_m_K": 0.96}, "ground_state": {"method": "r²SCAN", "program": "dft", "energy_above_hull_meV_per_atom": 45, "magnetic_order": "none"}, "notes_on_the_results": {"notes": ["The remaining notes are on the crystal's structure and ground state.", "The crystal lies 45 meV per atom above another structure of this formula, one from the Materials Project in space group Pnma."]}, "run_times": {"this_property": ["r²SCAN relaxation in a fixed cell for the elastic constants, 4 runs (14 atoms, 96 k-points): from 21 s (1 step) to 26 s (5 steps) on 4 vCPUs, summing to 95 s.", "r²SCAN relaxation in a fixed cell for the elastic constants, 3 runs (14 atoms, 96 k-points): from 19 s (4 steps) to 22 s (5 steps) on 16 vCPUs, summing to 62 s.", "Together these used 23 vCPU-minutes."]}}